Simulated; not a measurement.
{"formula": "SrZnPF", "space_group": "P4/nmm", "property": "point defect", "of": {"defect": "O on F's site"}, "method": {"name": "r²SCAN supercell at one k-point, searched from several starting structures in PBEsol, relaxed in VASP, given its energies by single points in our DFT code, corrected for its size, and set against HSE06's band edges", "program": "VASP 6.6.1 for the supercells' structures, with our DFT code for their energies, our DFT code for the band edges and the permittivity, and pydefect 0.10.1 for the correction", "known_error": "Twenty-four acceptors' levels were 0.26 eV from measured ones on average, and mostly too deep; formation energies were 0.5 eV off for Schottky and Frenkel pairs, nearly all in halides, and a like calculation of neutral oxygen vacancies was 0.8 eV off. All those tests but the oxygen vacancies' had VASP's energies for the supercells, and not our DFT code's. The cells weren't relaxed again in our DFT code, which would usually change the energies only slightly."}, "notes": ["Charges from +1 to −1 were calculated, in a supercell of 64 atoms whose images lie 11.4 Å apart. There, at one mean-value k-point, away from Γ, VASP relaxed eight defect structures with PBEsol, and then, with r²SCAN, the best at each charge that the defect held. A relaxation stops, often at its first step in the second functional, once it is predicted to gain under 4 meV more in the first or 8 meV in the second, and that gain is counted. One that runs out of steps may have up to 50 meV left. The size correction (after Kumagai and Oba) uses a static permittivity of 12.1 to 16.5 by axis.", "Only the nearest neighbours are listed, so longer bonds may be left out.", "The remaining notes are on the crystal's structure and ground state.", "The gap in r²SCAN is typically 20 to 30% too narrow, by our tests."], "values": {"host_band_gap_eV": 1.71, "stable_charges": [0, -1], "transition_levels": [{"charges": "0/-1", "above_valence_band_eV": 0.05, "below_conduction_band_eV": 1.66, "kind": "shallow acceptor"}], "formation_energy_with_fermi_level_at_valence_band_top_eV": {"0": 1.62, "-1": 1.67}, "formation_energy_with_fermi_level_in_mid_gap_eV": 0.81, "growth_for_these_energies": {"favours_the_defect": "most", "chemical_potentials_from_elements_at_0_K_eV": {"O": -4.25, "F": -5.54}, "in_equilibrium_with": ["solid SrZn₂P₂ from the Materials Project", "solid SrO from the Materials Project", "solid Sr₄Zn₅₁ from the Materials Project", "solid Sr₅(PO₄)₃F from the Materials Project"]}}, "structure": {"origin_choice": 2, "cell": {"a": 4.013, "c": 9.014}, "sites": [["Sr", "2c", 0.25, 0.25, 0.3412], ["Zn", "2a", 0.75, 0.25, 0], ["P", "2c", 0.25, 0.25, 0.8392], ["F", "2b", 0.75, 0.25, 0.5]], "relaxed_in": "r²SCAN", "starting_structure": "a measured one from the Crystallography Open Database"}, "ground_state": {"method": "r²SCAN", "program": "our DFT code", "energy_above_hull_meV_per_atom": 0, "magnetic_order": "none"}, "notes_on_the_results": {"notes": ["Aligned by the mean electrostatic potential, HSE06's valence-band top lies 0.29 eV below r²SCAN's, and its conduction-band bottom 0.23 eV above r²SCAN's, whose gap is 1.19 eV with the supercell's settings. Unless it is said below, a deep level stays put while those edges move, so its depth changes by that edge's shift.", "The formation energies and levels are from single points in our DFT code with r²SCAN, at the same k-point, on the structures that VASP relaxed: the perfect cell's and the defect's at a charge of −1. The elements' energies are our DFT code's too, as the chemical potentials are. The structures, the spins, the orbitals that decide which states count and the band masses are VASP's. So are r²SCAN's own gap and band edges above.", "The level (0/−1) is shallow: no deeper state of its hole was found by a search that began in PBEsol, and a hydrogen-like model with a calculated band mass of 0.83 free-electron masses binds it by roughly 0.051 eV.", "At a charge of −1, it has 4 Sr at 2.33 Å and 4 F at 2.93 Å, where F had 4 Sr at 2.46 Å and 4 F at 2.84 Å.", "F₂ and O₂ are taken as no richer than at 1000 K and 1 bar, and all else is at 0 K. With the Fermi level less than 0.04 eV below the conduction-band bottom its energy is below zero, so it would form until it had pushed the Fermi level back."]}, "run_times": {"this_property": ["Our DFT code, r²SCAN single point (8 atoms, 64 k-points): 5 s on 4 vCPUs (AMD EPYC).", "Our DFT code, HSE06 single point (8 atoms, 147 k-points): 21 s on 16 vCPUs (AMD EPYC).", "Our DFT code, r²SCAN single point with band energies (8 atoms, 128 k-points, bands at 4 k-points): 7 s on 4 vCPUs (AMD EPYC).", "Our DFT code, r²SCAN DFPT Γ-point phonons, permittivity and Born charges with their ground state (8 atoms, 144 k-points, 1,152-point k-mesh for the density and further k-points of its own for the field's response): 47 s on 16 vCPUs (AMD EPYC).", "pydefect, finite-size charge corrections, 7 runs: 2 to 3 s each on 4 vCPUs, summing to 18 s.", "Our DFT code, r²SCAN single point, 2 runs (64 atoms, 1 k-point): 22 s and 26 s (charged cell) on 4 vCPUs (Intel Xeon).", "Its runs, timed or not, include those on the perfect crystal, and any on an element, but not those behind its hull of competing phases."]}}